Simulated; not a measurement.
{"formula": "C11H12BrClN2O2", "space_group": "P-1", "property": "relaxed structure and formation energy", "method": {"name": "r²SCAN+rVV10", "program": "dft", "known_error": "On molecular and organic crystals with hydrogen in our tests, none with a Hubbard U, it put 14 formation energies 0.1 eV per atom below their measured enthalpies, and made volumes 5% too small, on average. Its competing phases and elements may have used any of our builds. Put on one zero, their energies agreed within 0.13 meV per atom in nine of ten, but about one magnetic run in fifty ended in another state."}, "notes": ["The hull is built from a list of measured and predicted phases of these elements, in the same method. Most of those were relaxed by a learned potential and then loosely by DFT, which in a few left the potential's cell as it was.", "The formation energy leaves out zero-point energy, which matters with so much hydrogen, and in our tests those of compounds rich in N–H bonds lay 0.06 to 0.19 eV per atom below their measured enthalpies.", "The cohesive energy is relative to free atoms, and not to free molecules.", "An organic compound can lie far above the hull and still keep, since its bonds change only over high barriers.", "The groups are judged by their atoms' distances, and leave out bonds to metals.", "A label such as C1 counts that element's sites, in the structure's order.", "The formation energy is relative to graphite, H₂ molecules, O₂ molecules, N₂ molecules, solid Br₂ and Cl₂ molecules.", "Our list of phases has no other structure of this formula, so none was compared.", "In a crystal of molecules, the gap in r²SCAN+rVV10 was typically 35 to 45% narrower than by G₀W₀ in our tests."], "caution": "Some of these results are doubtful; see the notes after them.", "structure": {"cell": {"a": 6.58, "b": 7.146, "c": 13.924, "alpha": 99.75, "beta": 98.08, "gamma": 105.44}, "sites": [["C", "2i", 0.011, 0.3775, 0.3349], ["C", "2i", 0.1123, 0.3717, 0.7401], ["C", "2i", 0.169, 0.4889, 0.8476], ["C", "2i", 0.2161, 0.1868, 0.9078], ["C", "2i", 0.2114, 0.3841, 0.927], ["C", "2i", 0.2194, 0.6883, 0.566], ["C", "2i", 0.2588, 0.0957, 0.9855], ["C", "2i", 0.2529, 0.4897, 0.0255], ["C", "2i", 0.2617, 0.5446, 0.611], ["C", "2i", 0.2981, 0.2039, 0.0824], ["C", "2i", 0.2978, 0.4011, 0.1036], ["H", "2i", 0.0494, 0.7332, 0.2724], ["H", "2i", 0.0327, 0.1697, 0.4214], ["H", "2i", 0.1417, 0.376, 0.2966], ["H", "2i", 0.1886, 0.1014, 0.8325], ["H", "2i", 0.2254, 0.2888, 0.7239], ["H", "2i", 0.26, 0.9426, 0.97], ["H", "2i", 0.2525, 0.6434, 0.0401], ["H", "2i", 0.2928, 0.7577, 0.5115], ["H", "2i", 0.2889, -0.0146, 0.4117], ["H", "2i", 0.3344, 0.4863, 0.1795], ["H", "2i", 0.3047, 0.1023, 0.5183], ["H", "2i", 0.3808, 0.4665, 0.6064], ["O", "2i", 0.1717, 0.6624, 0.8649], ["O", "2i", 0.207, 0.0479, 0.4536], ["N", "2i", 0.05, 0.7344, 0.6012], ["N", "2i", 0.1146, 0.5041, 0.6719], ["Br", "2i", 0.3559, 0.0764, 0.1876], ["Cl", "2i", 0.4585, 0.7948, 0.3446]], "relaxed_in": "r²SCAN+rVV10", "before_relaxation": {"source": "a measured one from the Crystallography Open Database", "space_group": "P-1", "cell": {"a": 6.845, "b": 7.141, "c": 13.905, "alpha": 101.72, "beta": 95.16, "gamma": 100.51}, "sites": [["C", "2i", 0.0354, 0.4219, 0.3505], ["C", "2i", 0.1226, 0.3634, 0.7377], ["C", "2i", 0.1784, 0.4844, 0.8434], ["C", "2i", 0.2146, 0.1834, 0.9053], ["C", "2i", 0.216, 0.3818, 0.9238], ["C", "2i", 0.2179, 0.705, 0.5809], ["C", "2i", 0.2504, 0.094, 0.983], ["C", "2i", 0.2554, 0.4897, 0.0218], ["C", "2i", 0.2777, 0.5738, 0.6274], ["C", "2i", 0.2879, 0.2054, 0.0796], ["C", "2i", 0.2924, 0.4043, 0.0991], ["H", "2i", 0.0076, 0.7222, 0.2688], ["H", "2i", 0.056, 0.208, 0.428], ["H", "2i", 0.1612, 0.4481, 0.33], ["H", "2i", 0.1896, 0.1098, 0.8405], ["H", "2i", 0.2204, 0.2831, 0.722], ["H", "2i", 0.2492, 0.9608, 0.9706], ["H", "2i", 0.2565, 0.6229, 0.0346], ["H", "2i", 0.2941, 0.7809, 0.5452], ["H", "2i", 0.299, 0.056, 0.431], ["H", "2i", 0.3201, 0.4786, 0.1638], ["H", "2i", 0.334, 0.149, 0.52], ["H", "2i", 0.4041, 0.543, 0.6308], ["O", "2i", 0.1869, 0.6593, 0.859], ["O", "2i", 0.2515, 0.1089, 0.4671], ["N", "2i", 0.0228, 0.7056, 0.596], ["N", "2i", 0.1171, 0.4932, 0.6691], ["Br", "2i", 0.3342, 0.0786, 0.1838], ["Cl", "2i", 0.4311, 0.7847, 0.3431]]}}, "values": {"formation_energy_eV_per_atom": -0.236, "energy_above_hull_meV_per_atom": 255, "cohesive_energy_eV_per_atom": 4.75, "band_gap_eV": 3.07, "gap_is_direct": true, "least_direct_gap_eV": 3.07, "density_g_per_cm3": 1.74, "volume_Å3_per_atom": 10.52, "magnetic_order": "none", "covalent_groups_of_non_metals_per_formula_unit": {"C11H10BrN2O": 1, "H2O": 1}, "dimensions_of_bonding": 0, "is_polar": false, "nearest_neighbours_Å": {"H–O": 0.98, "H–N": 1.04, "C–H": 1.08, "C–O": 1.22, "C–N": 1.33, "C–C": 1.36, "C–Br": 1.9, "H–Cl": 2.16}, "neighbours": {"C1": "1 H at 1.08 Å and 2 N at 1.33 and 1.34 Å (N–C–N 108°)", "C2": "2 H at 1.09 and 1.10 Å (109° apart), 1 N at 1.45 Å and 1 C at 1.53 Å (N–C–C 111°)", "C3": "1 O at 1.22 Å and 2 C at 1.47 and 1.53 Å", "C4, C7, C8 and C11": "1 H at 1.08 to 1.09 Å and 2 C at 1.38 to 1.40 Å (C–C–C 119 to 121°)", "C5": "3 C (2 at 1.40 and 1 at 1.47 Å)", "C6 and C9": "1 H at 1.08 Å, 1 C at 1.36 Å and 1 N at 1.37 to 1.38 Å (C–C–N 107°)", "C10": "2 C at 1.39 Å (122° apart) and 1 Br at 1.90 Å", "H1, H3, H4, H5, H6, H7, H8, H10 and H12": "1 C at 1.08 to 1.10 Å", "H2": "1 N at 1.04 Å, facing 1 O at 1.67 Å (N–H···O 169°)", "H9 and H11": "1 O at 0.98 Å, facing 1 Cl at 2.16 to 2.17 Å (O–H···Cl 165 to 174°)", "O1": "1 C at 1.22 Å", "O2": "2 H at 0.98 Å (105° apart)", "N1": "1 H at 1.04 Å and 2 C at 1.33 and 1.37 Å (C–N–C 109°)", "N2": "3 C (1 at 1.34, 1 at 1.38 and 1 at 1.45 Å)", "Br": "1 C at 1.90 Å", "Cl": "2 H at 2.16 and 2.17 Å (87° apart)"}, "lowest_mixture_of_other_formulas": [{"formula": "C", "share_of_atoms": 0.379}, {"formula": "H2O", "space_group": "R-3", "share_of_atoms": 0.207, "formation_energy_eV_per_atom": -1.067, "structure_is_from": "the Materials Project"}, {"formula": "NH4Br", "space_group": "P-43m", "share_of_atoms": 0.207, "formation_energy_eV_per_atom": -0.6, "structure_is_from": "the Materials Project"}, {"formula": "NH4Cl", "space_group": "P-43m", "share_of_atoms": 0.207, "formation_energy_eV_per_atom": -0.706, "structure_is_from": "the Materials Project"}], "energy_above_that_mixture_meV_per_atom": 255}, "measured": ["The calculation began from the structure of COD 2311679 (Carletta et al., Acta crystallographica Section B, Structural science, crystal engineering and materials, 2015, doi:10.1107/S2052520615010410)."], "notes_on_the_results": {"notes": ["DFT reaches this structure both by itself and after a learned potential has taken the relaxation's first steps. No distortion of lower symmetry was looked for, except any that an order of spins or orbitals brings, so the crystal may be unstable against one.", "The crystal's relaxation moved far from the starting structure.", "Its volume ends 6% smaller than in the measured structure from which it began. The calculation leaves out thermal and zero-point expansion.", "The strongest bonds, judged by their lengths, form separate C₁₁H₁₀ON₂Br and H₂O groups and single Cl atoms, and the shortest contact between those is H–O at 1.67 Å. Between atoms other than H it is O–N at 2.70 Å.", "No moments survive from a start with parallel spins.", "The band gap is direct, at the zone-boundary point k = (0.5, 0, −0.5). Here k is in the reciprocal axes of the conventional cell."]}, "run_times": {"relaxation_and_ground_state": ["The learned potential PET-MAD, first guess at the structure, which DFT may not use (58 atoms): 31 s on 4 vCPUs (Intel Xeon).", "r²SCAN+rVV10 single point, 2 runs (58 atoms, 18 k-points, spin-polarised): 13 s each on 16 vCPUs (AMD EPYC).", "r²SCAN+rVV10 relaxation, 5 runs (58 atoms): from 10 s (18 k-points, 2 steps) to 76 s (12 k-points, 19 steps) on 16 vCPUs, summing to 3.1 min.", "r²SCAN+rVV10 single point with band energies, 3 runs (58 atoms, 18 k-points): from 19 s (bands at 75 k-points) to 36 s (bands at 87 k-points) on 16 vCPUs, summing to 76 s.", "Together these used 79 vCPU-minutes."]}}